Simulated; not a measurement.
{"property": "capture of carriers at a defect's level", "host": "α-Al₂O₃", "formula": "Al2O3", "space_group": "R-3c", "defect": "C on a site of Al next to Si on a site of Al", "symbol": "C_Al–Si_Al", "level": "(+3/+2)", "method": "Every value is calculated by DFT, and not measured, in our plane-wave PAW DFT code. Each is under its method's name: the screened hybrid HSE06; DD-r²SCAN, which is r²SCAN with a share of 1/ε∞ = 0.322 of unscreened exact exchange; the middle-range hybrid HISS; or plain r²SCAN, whose gap is too narrow. The cell has 190 sites, on r²SCAN's lattice, with one mean-value k-point and smooth cutoffs centred on 510 eV (HSE06 and HISS) and 540 eV (DD-r²SCAN and r²SCAN). Each charge's start came from a search of many sites, shapes and spins in r²SCAN and HSE06, on an earlier build. HSE06 relaxed those starts. To find two states that a downhill path joins, one charge's structure is then given the other charge and relaxed. Each method relaxed both states at those spins, and followed each along the line through the minima, with closed shells kept unpolarised. Lower electronic states were searched for at both minima's structures, and not at the other points. The points take a looser SCF tolerance than the default, which moved a test's energy by under 0.2 meV. Where the carrier leaves its orbital on the defect, the difference of the two curves is extended as a straight line. Levels have Kumagai and Oba's correction (Phys. Rev. B 89, 195205), and count from that method's own band edges. The ions beyond the cell are added, as a second vibration that a point charge displaces, to the relaxation energies, Huang–Rhys factors, light, barriers and cross-sections. Cross-sections follow Alkauskas, Yan and Van de Walle (Phys. Rev. B 90, 075202), on each method's anharmonic curves. All take HSE06's electron–phonon coupling with the bands within 26 meV of the edge, uncorrected for the cell's charge, and a point charge's Sommerfeld factor at HSE06's harmonic mean mass. That analysis is by our own code. There is no spin–orbit coupling, dispersion term, vibrational entropy or narrowing of the gap by vibrations.", "lab_check": {"result": "This kind missed most of the marks that were set before it was compared with measurements. Only its levels passed. The figures are HSE06's, mostly for Si, Ge and GaN, and no gate oxide or silicon nitride was checked.", "levels": "Passed in HSE06 and DD-r²SCAN, and missed in the other two. 55 of 57 were found, and missed by 0.13 eV on average (10% of the gap), and by up to 0.67. DD-r²SCAN's missed by 0.13, HISS's by 0.18 and r²SCAN's by 0.28. Differences within a host missed by 0.14 eV, which is 90% of their mean size, though those over 0.2 eV had the right sign in 93% of pairs. The only three in oxides (Ga₂O₃ and ZnO) were all about 0.4 eV too shallow (34 to 71% of their depth). HSE06's gaps of GaN and AlN are 8% too narrow, and the other hybrids' 5 to 16% too wide. Oxides' gaps may be further off.", "relaxation_energies": "Missed. 20 were too large by 0.17 eV on average (53% of the measured mean), as an offset and not a factor, and the other hybrids' were larger still. In GaN about 0.07 eV of that comes from how the measured ones are defined. Changes within a host were good to 28%, and those over 0.1 eV had the right sign in 96% of pairs. Ten phonon energies were 37% too low, largely as they leave out the ions beyond the cell.", "light": "Missed. All 16 energies were too low, by 0.45 eV on average (17%; DD-r²SCAN's missed by 12% and HISS's by 11%) and by up to 1.3 in ZnO, though changes over 0.2 eV within a host all had the right sign. Ten widths in GaN were within 11% on average, but their order was unreliable.", "cross_sections": "Missed badly. 30 of 44 got a value. The 16 that release under three times their relaxation energy were off by a median factor of 10, and by up to 10⁵. The other 14 were off by a median factor of about 6,000, and by up to 10¹⁰ or more, nearly all too low, as were all 7 at attractive centres.", "barriers": "Missed. The cross-sections' own had a value for only 11, which missed by 0.02 eV on average, or as much as their size. Of the 16 classical barriers on the curves, 8 were under 0.1 eV, and the rest were 0.12 to 2.3 eV. So a high barrier or a small cross-section here doesn't show that the real capture is slow."}, "known_error": "A random sample, of 69 levels of 25 defects, was repeated in HSE06 in a cell about twice as large, at one k-point. In gaps over 2 eV the levels moved by 0.3% of the gap on average, the relaxation energies by 1.5% of their mean and the barriers by 5% of theirs. In narrower gaps those were 1.3%, 7% and 27%, the last mostly in a few cases. Cross-sections typically moved under twofold, but at worst by over 10⁵ (in Ge). By the later, fuller set of those repeats, about one in nine distances between the minima, and one in seven Huang–Rhys factors, moved by 10% or more. Searching 26 crossings in all coordinates changed their barriers by about 20% of their mean, and lowered 5 by over 0.1 eV. In a small cell, VASP's HSE06 repeated 172 sums of the two relaxation energies to 0.3% of their mean in the wider gaps, and to 0.5% in the narrower. In one more it ended in another electronic state, and was 55% higher. A barrier that rests on an extended curve is rough. Searching 61 defects again, with three times the random moves, found a lower state at 7 of their 183 stable charges (4%).", "definitions": "Q is the mass-weighted distance along the straight line from the higher charge's minimum (x = 0) to the lower's (x = 1). A charge's relaxation energy is its energy at the other's structure above its own minimum. Its phonon energy is from the cell's curvature along Q about that minimum, and its Huang–Rhys factor counts the phonons in its relaxation. A barrier on the curves is the least classical energy at which the two states meet, with the carrier at its band's edge. Tunnelling or a crossing off the line can make a real activation energy far lower, and a repulsive centre's field adds to it. Marcus's is (released − λ)²/4λ, for the mean relaxation energy λ, where the two are within twofold. A capture is inverted if it releases more than the final charge's relaxation energy. Light's energies are vertical ones, between the level and that band's edge. They're given where they lie in the gap and both charges keep the carrier on the defect, and don't show that it glows. A width is at half height, for a Gaussian. It takes one vibration along the line for all those in the cell, and so is narrower than they would give wherever soft and stiff ones both take part. A cross-section is for direct capture by many phonons alone, into one final structure, and is the coefficient over √(3kT/m), with the density-of-states mass. It leaves out capture through excited or hydrogen-like states, other vibrations, Auger capture and light, so a real one can be far larger. The carrier is taken to be in its band, though many oxides trap holes by themselves. A host's atom between the sites, with an empty site beside it, has sometimes just swung aside by about 1 Å, with its bonds whole. A small v is a vacancy.", "notes_with_values_in_HSE06_unless_they_name_another_method": ["Some of these results are doubtful; see the notes after them."], "band_gap_eV": {"HSE06": 8.11, "DD-r²SCAN": 10.15, "HISS": 9.45, "r²SCAN": 7.15}, "level_above_valence_band_eV": {"HSE06": 0.28, "DD-r²SCAN": 1.33, "HISS": 0.77, "r²SCAN": -0.33}, "distance_between_the_minima_u½Å": {"HSE06": 1.58, "DD-r²SCAN": 1.64, "HISS": 1.64, "r²SCAN": 1.33}, "longest_move_of_an_atom_Å": {"HSE06": 0.13, "DD-r²SCAN": 0.17, "HISS": 0.16, "r²SCAN": 0.11}, "part_of_each_relaxation_energy_from_ions_beyond_the_cell_eV": 0.39, "states": [{"charge": 3, "net_spin_μB": 1, "structure_in_HSE06": "One C lies 0.82 Å from a 6-fold site of Al, with 3 O at 1.29 Å. One Si lies on a 6-fold site of Al, with 6 O at 1.70 to 1.88 Å. Those two atoms are 4.12 Å apart.", "relaxation_is_a_rough_one_from_an_extended_curve_in": "HSE06 and r²SCAN", "relaxation_energy_eV": {"HSE06": 1.22, "DD-r²SCAN": 1.54, "HISS": 1.52, "r²SCAN": 1.02}, "phonon_energy_meV": {"HSE06": 56, "DD-r²SCAN": 60, "HISS": 60, "r²SCAN": 47}, "Huang_Rhys_factor": {"HSE06": 18.0, "DD-r²SCAN": 23.0, "HISS": 22.0, "r²SCAN": 17.0}}, {"charge": 2, "net_spin_μB": 0, "structure_in_HSE06": "One C lies 0.86 Å from a 6-fold site of Al, with 3 O at 1.29 Å. One Si lies on a 6-fold site of Al, with 6 O at 1.69 to 1.88 Å. Those two atoms are 4.15 Å apart.", "relaxation_energy_eV": {"HSE06": 1.52, "DD-r²SCAN": 1.67, "HISS": 1.68, "r²SCAN": 1.2}, "phonon_energy_meV": {"HSE06": 62, "DD-r²SCAN": 65, "HISS": 65, "r²SCAN": 62}, "Huang_Rhys_factor": {"HSE06": 22.0, "DD-r²SCAN": 23.0, "HISS": 23.0, "r²SCAN": 17.0}}], "electron_capture": {"reaction": "C_Al–Si_Al(+3) + e⁻ → C_Al–Si_Al(+2)", "centre": "attractive", "energy_released_eV": {"HSE06": 7.83, "DD-r²SCAN": 8.82, "HISS": 8.67, "r²SCAN": 7.48}, "barrier_on_the_curves_eV": {"HSE06": "over 2.5", "DD-r²SCAN": "over 2.5", "HISS": "over 2.5", "r²SCAN": "over 2.5"}, "Marcus's_barrier_eV": {"HSE06": "over 2.5", "DD-r²SCAN": "over 2.5", "HISS": "over 2.5", "r²SCAN": "over 2.5"}, "emitted_light_eV": {"HSE06": 6.32, "DD-r²SCAN": 7.15, "HISS": 6.99, "r²SCAN": 6.28}, "its_width_at_0_K_eV": {"HSE06": 0.8, "DD-r²SCAN": 0.82, "HISS": 0.83, "r²SCAN": 0.77}, "doubts_on_the_cross_section": "In HSE06 the capture releases over three times its relaxation energy, where one vibration gives far too little, and other routes usually take over. The coupling along the line is very weak, as it is where symmetry forbids it, so other vibrations, or a band just past the edge, may carry the capture. An attractive centre often captures much faster through its hydrogen-like states.", "direct_multiphonon_cross_section_at_300_K_cm²": {"HSE06": "under 1e-24", "DD-r²SCAN": "under 1e-24", "HISS": "under 1e-24", "r²SCAN": "under 1e-24"}, "in_HSE06": {"coupling_eV_per_u½Å": 0.0011, "coupling_taken_at": "C_Al–Si_Al(+3)", "Sommerfeld_factor_at_300_K": 30.0}}, "hole_capture": {"reaction": "C_Al–Si_Al(+2) + h⁺ → C_Al–Si_Al(+3)", "centre": "repulsive", "energy_released_eV": {"HSE06": 0.28, "DD-r²SCAN": 1.33, "HISS": 0.77, "r²SCAN": -0.33}, "barrier_rests_on_an_extended_curve_in": "r²SCAN", "barrier_on_the_curves_eV": {"DD-r²SCAN": 0.01}, "Marcus's_barrier_eV": {"HSE06": 0.22, "DD-r²SCAN": 0.01, "HISS": 0.11, "r²SCAN": 0.46}, "absorbed_light_that_frees_the_carrier_eV": {"HSE06": 1.8, "DD-r²SCAN": 3.0, "HISS": 2.45, "r²SCAN": 0.87}, "doubts_on_the_cross_section": "A point charge overstates the repulsion of so heavy or weakly screened a carrier.", "direct_multiphonon_cross_section_at_300_K_cm²": {"HSE06": 1.4e-23, "DD-r²SCAN": 1.2e-20, "HISS": 6.2e-22, "r²SCAN": "under 1e-24"}, "its_range_among_the_hybrids_in_decades": 2.9, "in_HSE06": {"coupling_eV_per_u½Å": 0.02, "coupling_taken_at": "C_Al–Si_Al(+3)", "Sommerfeld_factor_at_300_K": 5.9e-06, "coefficient_at_300_K_cm³_per_s": 1.2e-16, "cross_section_cm²": {"150 K": "under 1e-24", "450 K": 3e-22}, "its_activation_energy_near_300_K_eV": 0.2}}, "agreement_between_methods": {"the_level_lies": {"in the gap's lower half": "HSE06, DD-r²SCAN and HISS", "outside the gap": "r²SCAN"}, "the_lower_barrier_on_the_curves_is": {"the hole's": "HSE06, DD-r²SCAN, HISS and r²SCAN"}, "the_electron's_capture_is": {"inverted": "HSE06, DD-r²SCAN, HISS and r²SCAN"}, "the_hole's_capture_is": {"not inverted": "HSE06, DD-r²SCAN, HISS and r²SCAN"}, "range_of_λ_among_the_hybrids_as_percent_of_its_mean": 16}, "atoms_in_HSE06": {"orbital_that_takes_the_carrier": "By Löwdin's projections at x = 0.5 and one k-point, which can make like atoms differ, it has 62% on O11 (mostly p) and 18% on O14 (mostly p), and 6% on the half of the atoms that is furthest from the defect.", "bonds_and_near_distances_that_change_most_Å_from_+3_to_+2": ["O11–O14 2.42 → 2.64", "Al1–O11 1.996 → 1.858", "Al2–O11 1.870 → 1.756", "Al4–O14 2.059 → 1.955", "Al2–O13 1.895 → 1.996", "Al3–O16 1.862 → 1.953", "Al1–O12 1.851 → 1.935"], "columns": "atom | place at x = 0, in Å from the defect's middle | move to x = 1, in Å | moments at x = 0 and 1, in μB | Bader charges likewise", "nearest_atoms": ["C1 | 1.19 -0.67 1.54 | 0.01 -0.01 0.03 | 0.00 0.00 | 2.39 2.40", "Si1 | -1.19 0.67 -1.54 | 0.00 0.00 0.00 | 0.00 0.00 | 3.31 3.31", "O1 | 0.54 -1.78 1.56 | 0.00 -0.01 0.01 | 0.00 0.00 | -1.41 -1.41", "O2 | 2.48 -0.67 1.54 | 0.00 -0.02 0.06 | 0.01 0.00 | -1.41 -1.41", "O3 | 0.55 0.45 1.54 | 0.00 -0.01 0.05 | 0.01 0.00 | -1.41 -1.41", "O4 | -0.39 -0.61 -0.78 | -0.03 0.00 0.01 | 0.00 0.00 | -1.69 -1.69", "O5 | -2.75 0.60 -0.68 | -0.01 0.00 0.00 | 0.00 0.00 | -1.71 -1.71", "O6 | -0.46 2.04 -0.64 | -0.01 0.00 -0.01 | 0.00 0.00 | -1.70 -1.71", "O7 | -1.89 1.91 -2.72 | -0.01 0.01 0.00 | 0.00 0.00 | -1.71 -1.71", "O8 | 0.22 0.69 -2.75 | -0.02 0.01 0.00 | 0.01 0.00 | -1.70 -1.71", "O9 | -1.93 -0.53 -2.79 | -0.01 0.00 0.00 | 0.00 0.00 | -1.71 -1.71", "O10 | 1.96 -1.97 -0.74 | 0.00 -0.05 0.02 | 0.02 0.00 | -1.69 -1.70", "Al1 | 1.19 -0.75 -1.89 | 0.03 0.05 0.11 | 0.01 0.00 | 2.59 2.60", "O11 | 1.97 0.74 -0.82 | -0.01 -0.09 0.08 | 0.68 0.00 | -1.10 -1.70", "Al2 | 1.22 2.12 0.20 | 0.05 -0.10 -0.07 | 0.01 0.00 | 2.59 2.59", "O12 | 0.46 -2.18 -2.81 | 0.01 0.01 0.02 | 0.00 0.00 | -1.72 -1.72", "O13 | 0.46 3.21 1.55 | 0.02 -0.01 -0.02 | 0.00 0.00 | -1.72 -1.72", "Al3 | 3.69 0.68 -1.51 | -0.12 0.01 0.03 | 0.01 0.00 | 2.59 2.59", "O14 | 2.81 1.95 -2.73 | 0.06 0.03 -0.09 | 0.18 0.00 | -1.57 -1.72", "O15 | 2.66 -3.47 -2.81 | 0.01 0.00 -0.01 | 0.00 0.00 | -1.72 -1.72", "Al4 | 3.57 0.65 -4.13 | 0.00 0.04 0.03 | 0.00 0.00 | 2.59 2.59", "O16 | 5.05 0.68 -2.79 | -0.01 0.01 0.01 | 0.00 0.00 | -1.73 -1.72"]}, "curves_in_HSE06": {"columns": "x | Q in u½Å | the cell's energy in eV above its own minimum, of C_Al–Si_Al(+3) | of C_Al–Si_Al(+2). Brackets mark a point that the curve leaves out, as one charge's electrons are changing their state there or before it, and a dash one that wasn't obtained.", "points": ["-1.62 | -2.56 | 2.606 | 7.526", "-1.20 | -1.89 | 1.404 | 5.303", "-0.79 | -1.25 | 0.605 | 3.538", "-0.39 | -0.62 | 0.147 | 2.154", "0.00 | 0.00 | 0.000 | 1.121", "0.25 | 0.39 | 0.057 | 0.635", "0.50 | 0.79 | 0.223 | 0.284", "0.75 | 1.18 | 0.476 | 0.072", "1.00 | 1.58 | (0.738) | 0.000", "1.35 | 2.13 | (1.012) | 0.144", "1.71 | 2.70 | – | 0.605", "2.08 | 3.28 | – | 1.407", "2.46 | 3.88 | – | 2.608"]}, "host_crystal": {"primitive_cell_Å": ["-4.7596 0.0000 0.0000", "2.3798 -4.1219 0.0000", "-2.3798 1.3740 4.3321"], "supercell_matrix": [[-2, -3, -1], [0, 2, -1], [3, 0, -1]], "nearest_image_Å": 12.7, "means_over_directions_in_r²SCAN": {"optical_permittivity": 3.1, "static_permittivity": 10.1, "mean_longitudinal_optical_phonon_meV": 108}, "masses_of_one_band_and_valley_in_HSE06": {"electron": {"density_of_states": 0.38, "harmonic_mean": 0.38}, "hole": {"density_of_states": 2.1, "harmonic_mean": 0.9}}}, "notes_on_the_results": {"notes_with_values_in_HSE06_unless_they_name_another_method": ["This C_Al–Si_Al(+2) lies 0.18 eV above the lowest that was found at that charge, and so is metastable. The level between the two charges' lowest states is at 0.10 eV from the valence band's edge.", "In the search for starts this pair at +3 lay above its separated parts at every Fermi level, so there it isn't bound, and would last only while they can't move.", "In r²SCAN the level lies outside the gap, so one of the two charges would give up its carrier to a band."]}, "run_times": ["HSE06 relaxation and search for lower electronic states in our DFT code, 4 runs (190 atoms): 18 to 42 s each on one H100.", "HSE06 in our DFT code: both charges' relaxations, the points of both curves, and the searches for lower electronic states (190 atoms): 169 s on one H100.", "HSE06 relaxation of the perfect supercell, and band edges in the primitive cell, in our DFT code (190 atoms): 22 s on one H200.", "HSE06 electron–phonon couplings with the band edges in our DFT code (190 atoms): 121 s on one H100.", "DD-r²SCAN in our DFT code: both charges' relaxations, the points of both curves, and the searches for lower electronic states (190 atoms): 190 s on one H100.", "DD-r²SCAN relaxation of the perfect supercell, and band edges in the primitive cell, in our DFT code (190 atoms): 14 s on one H200.", "HISS in our DFT code: both charges' relaxations, the points of both curves, and the searches for lower electronic states (190 atoms): 279 s on one H100.", "HISS relaxation of the perfect supercell, and band edges in the primitive cell, in our DFT code (190 atoms): 28 s on one H200.", "r²SCAN in our DFT code: both charges' relaxations, the points of both curves, and the searches for lower electronic states (190 atoms): 717 s on 32 vCPUs (Intel Xeon 6975P-C).", "r²SCAN relaxation of the perfect supercell, and band edges in the primitive cell, in our DFT code (190 atoms): 12 s on 32 vCPUs (AMD EPYC)."]}